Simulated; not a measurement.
{"material": "amorphous Hf₇₉La₂₁ oxynitride with 7% N", "nominal_atomic_percent": {"Hf": 27.91, "La": 7.42, "N": 4.53, "O": 60.15}, "how_its_cells_were_made": "The learned potential PET-MAD-S 1.6 cooled 6 melts of about 100 atoms (starting temperature 4400 to 4500 K) at 97 to 99 K/ps, with its pressure corrected to DFT's, to 45% of their starting temperature, and then to 300 K in a few ps. VASP, in r²SCAN+rVV10 without spin, then relaxed each glass's atoms and volume at 0 K. Springs kept the hot anions from pairing. So fast a quench leaves more disorder than a real glass has, and the composition may really crystallise or unmix.", "cell": "Number 2 of 6. One cell's values scatter about the glass's.", "atoms_in_the_cell": {"Hf": 28, "La": 8, "N": 4, "O": 62}, "structure": {"method": "A learned potential's quench, last relaxed in r²SCAN+rVV10 by our DFT code.", "cubic_cell_side_angstrom": 11.07, "positions_angstrom": {"Hf": [[2.09, 2.0, 8.06], [9.58, 5.91, 6.08], [1.0, 5.94, 3.65], [1.25, 8.78, 1.55], [6.47, 4.6, 4.36], [9.88, 1.06, 2.23], [5.34, 9.93, 5.61], [4.0, 0.05, 2.12], [9.82, 8.92, 4.42], [0.44, 2.74, 5.33], [9.38, 9.66, 0.55], [9.39, 2.87, 7.62], [1.98, 8.01, 6.03], [6.73, 2.22, 2.4], [2.28, 10.75, 4.84], [1.33, 0.59, 10.82], [1.18, 3.08, 2.09], [4.25, 7.3, 2.95], [3.93, 2.69, 0.43], [5.92, 2.61, 7.57], [7.97, 1.05, 5.32], [5.78, 8.03, 10.97], [3.35, 5.86, 0.08], [9.37, 1.39, 10.12], [1.65, 5.56, 7.69], [7.18, 10.37, 8.3], [6.27, 0.52, 10.91], [6.89, 9.38, 2.8]], "La": [[9.08, 6.2, 2.2], [6.03, 6.26, 7.37], [3.82, 2.81, 4.93], [10.71, 10.52, 7.44], [6.97, 4.57, 10.66], [11.01, 4.32, 10.4], [3.2, 9.25, 8.81], [9.27, 7.22, 9.23]], "N": [[1.71, 1.29, 5.94], [10.94, 2.14, 0.65], [0.02, 2.21, 8.69], [3.32, 9.62, 6.14]], "O": [[4.12, 0.35, 4.22], [8.79, 9.24, 8.25], [9.14, 10.44, 5.46], [1.12, 8.52, 7.8], [5.45, 8.45, 4.17], [8.48, 1.74, 3.49], [5.14, 6.53, 1.18], [5.74, 9.78, 9.83], [8.3, 5.81, 7.66], [0.17, 1.9, 3.47], [10.58, 8.12, 0.4], [2.46, 9.89, 2.85], [0.86, 6.22, 5.8], [3.18, 6.83, 7.25], [7.7, 5.8, 5.19], [0.04, 10.54, 1.58], [2.47, 7.07, 1.62], [9.93, 1.65, 5.96], [10.84, 5.75, 8.34], [8.77, 0.84, 8.16], [6.8, 6.89, 9.71], [6.36, 1.3, 9.08], [2.01, 5.41, 9.7], [4.04, 2.05, 7.28], [1.86, 0.1, 8.79], [7.26, 4.23, 2.43], [6.2, 0.18, 1.91], [9.79, 7.87, 6.03], [6.03, 8.93, 7.2], [2.69, 4.14, 1.24], [8.33, 1.51, 0.88], [4.55, 2.2, 2.4], [8.77, 3.27, 9.56], [9.14, 5.59, 11.04], [8.87, 10.26, 2.45], [4.01, 7.48, 10.09], [2.12, 9.76, 0.03], [4.26, 0.56, 0.13], [4.92, 5.6, 3.71], [8.06, 10.69, 10.35], [0.26, 4.92, 1.87], [6.39, 0.41, 6.65], [7.62, 8.51, 0.88], [7.65, 2.76, 6.52], [10.16, 5.47, 4.11], [1.93, 3.77, 6.91], [2.48, 2.28, 10.08], [6.23, 2.5, 4.35], [4.55, 4.4, 10.62], [5.32, 4.22, 6.06], [2.34, 1.36, 1.55], [0.71, 9.5, 5.13], [8.23, 8.02, 3.53], [6.05, 2.5, 0.41], [10.58, 10.79, 10.18], [1.71, 3.93, 4.0], [6.12, 4.24, 8.57], [0.04, 7.76, 3.06], [10.37, 4.07, 6.38], [6.83, 10.64, 4.33], [4.97, 9.08, 1.74], [2.63, 7.16, 4.19]]}}, "density": {"method": "The volume that VASP's r²SCAN+rVV10 gave after the learned potential's quench.", "known_error": "It was 4% from the measured density (root mean square) in 45 oxide glasses and dense films.", "g_per_cm3": 8.76}, "thermal_conductivity": {"method": "Calculated by the harmonic theory of Allen and Feldman, in r²SCAN+rVV10 without spin, by our plane-wave PAW DFT code. That relaxed the cell's atoms again at its volume, to 0.003 eV/Å, and found its force constants by perturbation theory, at 500 eV and Γ. They were interpolated to 4×4×4 wavevectors, with the long-ranged forces of the Born charges. A mode's diffusivity sums its couplings to the others by the heat flux, and we gave that sum's delta function a Gaussian's standard deviation of 1 meV, which is four spacings of the lower half of the modes. The modes have Bose–Einstein statistics, and the structure is frozen at every temperature. Anharmonicity, the long free paths of sound waves, any electrons' heat and a film's interfaces are left out.", "known_error": "It usually reads low, and it failed its check on films. For about 55 bulk oxide glasses at room temperature, it gave a median 0.8 of the measured value, and 0.65 to 1.1 for eight in ten. About a quarter of those were measured as diffusivities, which we multiplied by our own heat capacities. For 19 oxide and nitride films the median was 0.8 too, but that range was 0.5 to 1.6, and it predicted the changes between one laboratory's films no better than assuming none. In–Zn and In–Ga–Zn oxides read 0.45 to 0.75, and no oxide of Hf or Zr could be checked. Other temperatures are nearly unchecked, and the cold values can be much lower still, as Si₃N₄'s was at 100 K.", "at_300_k_w_per_m_k": 0.802, "along_x_y_and_z_at_300_k_w_per_m_k": [0.849, 0.727, 0.829], "by_temperature_w_per_m_k": {"100 K": 0.412, "150 K": 0.559, "200 K": 0.668, "250 K": 0.746, "300 K": 0.802, "400 K": 0.87, "500 K": 0.908, "600 K": 0.93}}, "dielectric_response": {"method": "Perturbation theory in r²SCAN+rVV10 by our DFT code, on a shifted 2×2×2 mesh, with the ions' part from the harmonic modes at Γ. One soft mode can dominate that part in a cell.", "known_error": "These weren't themselves checked against measurements. In 356 oxide cells both constants were a median 2% above those of a method in VASP, whose static constant erred by about 25% against measured oxides. That one was 1.6 to 1.8 times too high for five of nine films with much La or Zr, and only 0.4 to 0.6 of the four highest measured constants, those of Nb₂O₅, SrTa₂O₆, LaLuO₃ and a bismuth borate.", "electronic_dielectric_constant": 4.53, "static_dielectric_constant": 22.4, "mean_born_charges_e": {"Hf": 4.89, "La": 4.26, "N": -3.11, "O": -2.56}}, "run_times": ["r²SCAN+rVV10 relaxation, perturbation theory with a field and Allen–Feldman sums in our DFT code (102 atoms): 990 s on 16 vCPUs (AMD EPYC)."]}